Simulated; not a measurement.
{"formula": "NaAlW2O8", "space_group": "C2/c", "property": "elastic stiffness", "method": {"name": "r²SCAN, from the stresses under strains of about 1% with the atoms relaxed, at 0 K", "program": "dft", "known_error": "In our tests of r²SCAN on semiconductors and insulators without moments, the bulk modulus was typically 6% from the measured one (167 crystals), and the shear modulus 4%, mostly too high (57)."}, "notes": ["The constants are the independent ones, in Voigt's notation, with x along a and y in the plane of a and b.", "The first three moduli are a polycrystal's, as Hill's means of Reuss's and Voigt's bounds, and they give the sound speeds and the Debye temperature. The hydrostatic bulk modulus is a single crystal's, in the limit of zero pressure. The minimum conductivity is Cahill's estimate of what vibrations alone would carry in the same solid fully disordered, at high temperature, and isn't the crystal's.", "An elastically stable crystal can still have unstable vibrations.", "The values leave out spin–orbit coupling.", "The remaining notes are on the crystal's structure and ground state.", "In a wide-gap oxide of Ti, V, Nb, Ta, Mo or W, the gap in r²SCAN is typically 0 to 15% below the measured edge of absorption, by our tests."], "caution": "Some of these results are doubtful; see the notes after them.", "structure": {"cell": {"a": 9.676, "b": 5.272, "c": 13.154, "beta": 90.87}, "sites": [["Na", "4e", 0, 0.0805, 0.25], ["Al", "4a", 0, 0, 0], ["W", "8f", 0.1735, 0.4658, 0.6218], ["O", "8f", 0.0724, 0.1789, 0.6136], ["O", "8f", 0.0918, 0.2975, 0.0468], ["O", "8f", 0.1531, 0.0819, 0.4209], ["O", "8f", 0.173, 0.4188, 0.2458]], "relaxed_in": "r²SCAN", "starting_structure": "a calculated one from the Materials Cloud three-dimensional crystals database, as copied in the data set Massive Atomic Diversity"}, "values": {"bulk_modulus_GPa": 44.0, "shear_modulus_GPa": 23.3, "young_modulus_GPa": 59.5, "poisson_ratio": 0.27, "elastically_stable": true, "elastic_constants_GPa": {"C11": 154, "C12": 43.0, "C13": 27.3, "C22": 63.7, "C23": 32.6, "C33": 43.8, "C44": 29.2, "C55": 24.7, "C66": 32.0, "C15": -0.5, "C25": -16.3, "C35": -8.0, "C46": -10.5}, "density_g_per_cm3": 5.4, "hydrostatic_bulk_modulus_GPa": 36.2, "bulk_modulus_bounds_GPa": [36.2, 51.9], "shear_modulus_bounds_GPa": [19.0, 27.7], "universal_anisotropy_index": 2.8, "bulk_over_shear_modulus": 1.89, "young_moduli_along_x_y_z_GPa": [118, 30.3, 26.9], "linear_compressibilities_along_x_y_z_per_TPa": [0.87, 9.06, 17.7], "longitudinal_sound_speed_km_per_s": 3.73, "transverse_sound_speed_km_per_s": 2.08, "mean_sound_speed_km_per_s": 2.31, "debye_temperature_K": 286, "minimum_lattice_thermal_conductivity_W_per_m_K": 0.76}, "ground_state": {"method": "r²SCAN", "program": "dft", "energy_above_hull_meV_per_atom": 20, "magnetic_order": "none"}, "notes_on_the_results": {"notes": ["The crystal is so anisotropic that its polycrystal's moduli are only a rough guide.", "The remaining notes are on the crystal's structure and ground state.", "The crystal lies 20 meV per atom above another structure of this formula, one built by analogy with a form of NaGaW₂O₈, in space group P2/c."]}, "run_times": {"this_property": ["r²SCAN relaxation in a fixed cell for the elastic constants, 9 runs (24 atoms, 60 k-points): from 11 s (1 step) to 34 s (6 steps) on 16 vCPUs (AMD EPYC), summing to 3.5 min."]}}